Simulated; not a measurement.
{"material": "amorphous SiO₂", "defect": "S in place of O", "method": "These results are calculated by density functional theory, in the hybrid HSE06 unless a key names another functional. The film is modelled by 6 periodic cells, with no surface, which were chosen from 12 for a low energy, a wide gap and few dangling bonds. First the learned potential PET-MAD-S 1.6 quenched them from the melt at about 80 K/ps, with springs to keep hot anions from pairing. r²SCAN then aged each by keeping whichever of over 100 local disturbances lowered it, and r²SCAN+rVV10 relaxed it to zero stress. Plain r²SCAN then relaxed its atoms once more. Each site is a random O atom of a cell. The film only relaxes about the defect, and isn't melted or annealed with it, so an impurity that was there during growth may be bonded otherwise. Our plane-wave PAW DFT code relaxed each charge at fixed volume and spin, first in r²SCAN (500 eV) from distorted starts and from the neighbouring charges' structures, and then in HSE06 (450 eV) from the best of those, at the k-point (¼, ¼, ¼), with Γ too for the band edges. Spin–orbit coupling and zero-point motion are left out. Charged cells have Kumagai and Oba's correction, and vertical levels that of Gake et al., both in our own code, with the film's dielectric constants from perturbation theory in r²SCAN, at Γ in one to three of its cells.", "known_error": "In our tests, mostly on vacancies, H and main-group guests in oxides and nitrides, a site's thermodynamic level in HSE06 moved by 0.05 eV in VASP at the same structures (root mean square), by 0.2 in a cell four times as large, and by 0.2 with 60% more starts, which moved a mean of six sites by 0.1. Most hardly moved, and a few by 1 eV or more. Those starts moved HSE06's vertical levels by 0.4 eV, and formation energies in both HSE06 and r²SCAN by 0.2, apart from two sites in Si₃N₄. Where we compared them, HSE06's gaps of such cells lay from about 1.5 eV under measured ones (SiO₂ and AlN) to about 1 over (Nb₂O₅), so whether a level near an edge is in a real film's gap isn't settled.", "check_against_measurements": "In HSE06, eleven vertical levels in amorphous oxides were 0.9 eV from measured absorption, photoemission and detrapping energies (root mean square), which misses our bar of 0.6, though an absorption also has the attraction that these leave out. The error in a change was 1.2 eV, against 2.1 for predicting none. HSE06's thermodynamic levels in two silicate glasses failed against redox potentials in melts: under 80% of pairs were in order, and changes were worse than predicting none. A melt compensates each charge and these cells don't, and the errors follow the defect's charge, by about 1 eV for each unit.", "warnings": ["Some of these results are doubtful; see the notes after them."], "definitions": "A level is the Fermi level at which two relaxed charges are equal in energy, whatever barrier lies between them. A vertical level keeps the atoms of its first charge, and has no attraction between electron and hole. Each method's edges are its own highest filled and lowest empty levels of the same cell with nothing added. They can be tail states, and they and the film's own traps can lie on the miscoordinated atoms that a fast quench leaves. U is the level at which a charge gains an electron less that at which it loses one. It is given only at sites where every carrier is on or beside the defect, so its mean needn't be the difference of the mean levels. A carrier counts as spread if under about half of it lies in a sphere of 15 atoms' volume. So small a cell can't hold a shallow, hydrogen-like state. A state with no unpaired electron is spin-restricted. Each method has its own state of each charge, which is the lowest that it found, except that one with a spread carrier has to be 0.7 eV lower to count, and one with a carrier trapped elsewhere 0.5 eV. Charges that weren't tried can be lower, as the film itself can trap further carriers. A bond is any contact within 0.45 Å of the covalent radii's sum that no third atom bridges at over 80°. Formation energies have the Fermi level at the method's own valence edge, and exchange atoms with orthorhombic S₈ and O₂ molecules. They leave out what the glass itself gained, where undoing the defect shows a gain. An atom's spin or share is that in its Voronoi cell.", "charges_tried": ["+2", "+1", "0", "−1"], "site": "5 of 6", "place_angstrom": [5.76, 6.25, 10.24], "bonds_of_the_O_that_was_there_in_r2scan": "Si at 1.64, Si at 1.65 Å", "the_host_cells_atoms_by_number_of_bonds_in_r2scan": {"O": {"2": 72}, "Si": {"4": 36}}, "structure_before_relaxing_made_from_the_r2scan_host": {"lattice_angstrom": [[11.877, -0.06, -0.297], [-0.068, 11.385, -0.465], [-0.317, -0.476, 11.243]], "positions_angstrom": {"O1": [6.48, -0.36, 7.38], "O2": [9.84, 4.15, 0.96], "O3": [4.8, 6.81, 7.69], "O4": [5.25, 3.54, -0.12], "O5": [11.4, 9.49, 7.95], "O6": [1.22, 1.02, 10.57], "O7": [0.94, 4.47, 8.99], "O8": [3.06, 2.71, 9.34], "O9": [4.76, 6.53, 3.7], "O10": [6.75, 5.13, 1.15], "O11": [8.39, 1.08, 6.36], "O12": [3.46, 5.29, 9.33], "O13": [11.2, 0.19, 5.59], "O14": [4.84, 10.05, 8.8], "O15": [8.43, 9.53, -0.23], "O16": [0.31, 7.93, 6.27], "O17": [10.52, 5.15, 7.31], "O18": [1.69, 4.62, 3.09], "O19": [1.73, 10.85, 5.32], "O20": [11.64, 9.66, 3.37], "O21": [7.74, 4.56, 10.16], "O22": [7.79, 10.16, 4.8], "O23": [3.38, 1.71, 6.04], "O24": [1.14, 8.69, 1.66], "O25": [3.09, -0.08, 7.99], "O26": [7.16, 10.96, 9.42], "O27": [11.54, 10.78, 1.01], "O28": [11.13, 3.67, 3.34], "O29": [5.88, 9.14, 3.41], "O30": [1.48, 3.14, 5.09], "O31": [8.21, 7.13, 0.59], "O32": [2.55, 6.49, 1.58], "O33": [5.38, 1.32, 9.15], "O34": [4.0, 4.14, 4.92], "O35": [0.9, 0.68, 3.74], "O36": [10.39, 8.42, 1.27], "O37": [9.08, 2.22, 2.79], "O38": [0.43, 2.06, 1.6], "O39": [10.5, 5.2, 9.89], "O40": [5.85, 4.47, 8.34], "O41": [8.43, 3.48, 5.41], "O42": [0.14, 6.98, 8.76], "O43": [8.76, 6.06, 5.4], "O44": [2.18, 11.55, 1.0], "O45": [9.72, 10.61, 9.69], "O46": [0.37, 5.49, 5.24], "O47": [2.37, 10.06, 9.78], "O48": [11.27, 2.87, 10.47], "O49": [2.61, 6.65, 6.09], "O50": [4.87, 4.12, 2.52], "O51": [2.78, 4.05, 7.15], "O52": [8.74, 4.79, 3.16], "O53": [9.83, 7.63, 7.18], "O54": [2.08, 3.88, 0.6], "O55": [8.58, 0.67, 0.89], "O56": [3.46, 8.61, 2.96], "O57": [8.94, 10.24, 7.17], "O58": [8.21, 9.15, 2.38], "O59": [2.93, 8.65, 7.65], "O60": [7.23, 0.16, 3.11], "O61": [4.5, 8.36, 5.51], "O62": [6.49, 4.88, 4.53], "O63": [12.04, 5.45, 0.88], "O64": [10.86, 0.6, 8.24], "O65": [10.53, 2.55, 6.63], "O66": [8.22, 3.13, 7.99], "O67": [8.02, 5.79, 7.86], "O68": [1.38, 7.4, 3.87], "O69": [1.12, 1.52, 7.31], "O70": [4.06, 1.26, -0.15], "O71": [6.72, 2.42, 1.75], "Si72": [2.38, 0.64, 6.76], "Si73": [1.17, 6.89, 5.38], "Si74": [8.08, 4.83, 4.62], "Si75": [5.0, 4.93, 3.92], "Si76": [8.91, 2.57, 6.63], "Si77": [0.38, 11.02, 4.43], "Si78": [1.68, 5.13, 1.58], "Si79": [2.34, -0.01, 11.17], "Si80": [4.96, 5.73, 8.9], "Si81": [11.41, 1.22, 6.86], "Si82": [0.97, 2.71, 0.21], "Si83": [2.16, 7.78, 2.51], "Si84": [0.64, 4.23, 4.26], "Si85": [2.52, 4.12, 8.73], "Si86": [3.27, 9.99, 8.44], "Si87": [7.87, 1.35, 2.16], "Si88": [11.62, 9.34, 1.76], "Si89": [11.41, 7.98, 7.39], "Si90": [5.91, 3.77, 1.33], "Si91": [10.19, 10.55, 8.15], "Si92": [8.62, 11.03, -0.79], "Si93": [7.47, 4.44, 8.57], "Si94": [5.99, -0.18, 8.91], "Si95": [4.7, 8.15, 3.91], "Si96": [9.28, 6.15, 6.92], "Si97": [3.75, 7.59, 6.74], "Si98": [-0.37, 5.43, 8.9], "Si99": [9.73, 3.69, 2.53], "Si100": [0.83, 0.6, 2.14], "Si101": [4.27, 1.99, 10.14], "Si102": [7.25, 6.03, -0.09], "Si103": [7.87, 10.96, 6.2], "Si104": [8.8, 8.56, 1.0], "Si105": [10.65, 4.21, 11.17], "Si106": [7.23, 10.04, 3.3], "Si107": [2.95, 3.27, 5.77], "S108": [5.76, 6.25, 10.24]}}, "gap_in_hse06_ev": 7.45, "gap_in_r2scan_ev": 6.3, "levels": [{"charges": "+2/+1", "above_valence_edge_in_hse06_ev": 0.86, "below_conduction_edge_in_hse06_ev": 6.59, "above_valence_edge_in_r2scan_ev": -0.11}, {"charges": "+1/0", "above_valence_edge_in_hse06_ev": 1.49, "below_conduction_edge_in_hse06_ev": 5.96, "above_valence_edge_in_r2scan_ev": 0.64}, {"charges": "0/−1", "above_valence_edge_in_hse06_ev": 7.76, "below_conduction_edge_in_hse06_ev": -0.31, "above_valence_edge_in_r2scan_ev": 6.76, "notes_on_hse06": ["Here it lies above the conduction edge, so charge −1 is at best metastable."]}], "vertical_levels": [{"from_charge": "+2", "to_charge": "+1", "above_valence_edge_in_hse06_ev": 4.49, "below_conduction_edge_in_hse06_ev": 2.96}, {"from_charge": "+1", "to_charge": "+2", "above_valence_edge_in_hse06_ev": -0.45, "below_conduction_edge_in_hse06_ev": 7.89, "notes_on_hse06": ["Here it lies within the valence band."]}, {"from_charge": "+1", "to_charge": "0", "above_valence_edge_in_hse06_ev": 4.44, "below_conduction_edge_in_hse06_ev": 3.01}, {"from_charge": "0", "to_charge": "+1", "above_valence_edge_in_hse06_ev": 0.14, "below_conduction_edge_in_hse06_ev": 7.31}, {"from_charge": "−1", "to_charge": "0", "above_valence_edge_in_hse06_ev": 5.18, "below_conduction_edge_in_hse06_ev": 2.27}], "u_by_charge_in_hse06_ev": {"+1": 0.63, "0": 6.27}, "states_in_hse06": [{"charge": "+2", "unpaired_electrons": 0, "carriers": "on or beside the defect", "lowest_of_the_charges_tried_at_fermi_levels": "below 0.86 eV", "formation_energy_in_r2scan_ev": 2.56, "correction_included_in_hse06_ev": 1.51, "bonds_of_the_added_S": "O at 1.80, Si at 2.27 Å", "new_bonds_between_anions": ["O14–S108 at 1.80 Å"], "other_minima": [{"uncorrected_energy_over_this_in_hse06_ev": 0.13, "unpaired_electrons": 2}], "unpaired_electrons_tried_in_either_method": [0, 2], "starts": {"HSE06": 2, "r²SCAN": 18}, "largest_force_ev_per_angstrom": 0.034, "relaxed_positions_of_atoms_that_moved_over_0.15_angstrom": {"O1": [6.37, -0.71, 7.52], "O2": [9.75, 4.55, 1.01], "O3": [4.7, 6.9, 7.21], "O4": [5.43, 3.39, -0.09], "O7": [1.08, 4.53, 9.04], "O8": [3.28, 2.86, 9.36], "O10": [7.13, 4.65, 1.38], "O11": [8.08, 1.1, 6.87], "O12": [3.49, 5.57, 9.29], "O14": [4.67, 9.66, 8.85], "O15": [8.5, 9.35, 0.06], "O16": [0.35, 8.08, 6.02], "O21": [7.98, 4.52, 10.29], "O23": [3.33, 1.81, 6.15], "O24": [1.23, 8.79, 1.49], "O26": [7.0, 10.45, 9.58], "O28": [11.26, 3.58, 3.2], "O30": [1.46, 3.31, 5.22], "O31": [8.41, 6.91, 0.94], "O32": [2.59, 6.45, 1.4], "O33": [5.35, 1.01, 9.28], "O35": [0.8, 0.8, 3.71], "O36": [10.55, 8.29, 1.41], "O37": [9.08, 2.28, 2.55], "O38": [0.25, 2.04, 1.5], "O39": [10.77, 5.46, 9.96], "O40": [5.98, 5.26, 8.83], "O41": [8.32, 3.17, 5.32], "O42": [0.31, 7.02, 8.51], "O43": [8.55, 5.76, 5.72], "O44": [2.04, 11.6, 0.94], "O45": [9.65, 10.36, 9.69], "O46": [0.22, 5.63, 4.96], "O47": [2.2, 10.08, 9.72], "O48": [11.14, 2.98, 10.52], "O49": [2.49, 6.65, 5.83], "O51": [2.94, 4.2, 7.19], "O52": [8.93, 4.8, 3.38], "O53": [9.97, 7.6, 6.89], "O56": [3.61, 8.55, 2.61], "O58": [8.41, 8.97, 2.67], "O59": [2.75, 8.64, 7.47], "O60": [7.46, 0.02, 3.09], "O61": [4.23, 8.56, 5.23], "O62": [6.49, 4.75, 4.42], "O63": [12.07, 5.43, 1.05], "O65": [10.32, 2.48, 6.81], "O66": [7.97, 3.54, 7.89], "O67": [8.33, 6.14, 8.27], "O68": [1.43, 7.45, 3.61], "O71": [6.57, 2.13, 1.9], "Si73": [1.09, 6.98, 5.1], "Si74": [8.04, 4.63, 4.73], "Si76": [8.7, 2.57, 6.77], "Si79": [2.19, 0.03, 11.12], "Si80": [4.79, 6.34, 8.71], "Si83": [2.24, 7.81, 2.25], "Si85": [2.67, 4.26, 8.76], "Si86": [3.02, 9.92, 8.35], "Si89": [11.5, 8.01, 7.17], "Si90": [5.95, 3.54, 1.42], "Si92": [8.61, 10.77, -0.7], "Si93": [7.55, 4.83, 8.77], "Si94": [5.96, -0.46, 9.04], "Si95": [4.72, 8.17, 3.72], "Si97": [3.55, 7.7, 6.4], "Si98": [-0.2, 5.53, 8.87], "Si102": [8.28, 5.37, 0.59], "Si103": [7.76, 10.89, 6.35], "Si104": [8.96, 8.4, 1.27], "Si105": [10.78, 4.41, 11.16], "Si106": [7.35, 9.96, 3.37], "S108": [4.94, 8.25, 9.93]}}, {"charge": "+1", "unpaired_electrons": 1, "carriers": "on or beside the defect", "lowest_of_the_charges_tried_at_fermi_levels": "above 0.86 eV and below 1.49 eV", "formation_energy_in_r2scan_ev": 2.44, "correction_included_in_hse06_ev": 0.39, "bonds_of_the_added_S": "Si at 2.11 Å", "atoms_with_most_spin": [{"atom": "S108", "spin": 0.92}], "other_minima": [{"uncorrected_energy_over_this_in_hse06_ev": 0.14, "unpaired_electrons": 1}], "unpaired_electrons_tried_in_either_method": [1], "starts": {"HSE06": 2, "r²SCAN": 13}, "largest_force_ev_per_angstrom": 0.031, "relaxed_positions_of_atoms_that_moved_over_0.15_angstrom": {"O2": [9.69, 4.54, 0.96], "O3": [4.72, 6.74, 7.42], "O10": [7.09, 4.69, 1.37], "O11": [8.31, 1.08, 6.51], "O15": [8.45, 9.35, -0.13], "O16": [0.25, 7.98, 6.12], "O21": [7.85, 4.45, 10.25], "O24": [1.23, 8.8, 1.59], "O26": [7.12, 10.77, 9.51], "O28": [11.18, 3.66, 3.17], "O31": [8.46, 6.92, 0.85], "O37": [8.98, 2.35, 2.59], "O39": [10.62, 5.31, 9.89], "O40": [5.85, 4.67, 8.54], "O41": [8.51, 3.37, 5.34], "O42": [0.23, 6.93, 8.58], "O43": [8.51, 5.99, 5.62], "O45": [9.71, 10.44, 9.71], "O46": [0.29, 5.55, 5.08], "O48": [11.14, 2.89, 10.63], "O49": [2.52, 6.69, 5.96], "O52": [8.88, 4.92, 3.32], "O56": [3.57, 8.57, 2.83], "O58": [8.34, 9.05, 2.49], "O60": [7.37, 0.08, 3.16], "O61": [4.42, 8.42, 5.4], "O62": [6.49, 4.69, 4.47], "O65": [10.48, 2.51, 6.76], "O66": [8.11, 3.31, 7.92], "O67": [8.08, 5.96, 8.17], "O71": [6.55, 2.12, 1.75], "Si73": [1.1, 6.94, 5.23], "Si80": [4.81, 5.91, 8.81], "Si90": [5.92, 3.56, 1.37], "Si92": [8.62, 10.85, -0.75], "Si93": [7.45, 4.57, 8.69], "Si97": [3.66, 7.64, 6.6], "Si102": [8.21, 5.39, 0.52], "Si104": [8.92, 8.45, 1.12], "Si105": [10.74, 4.35, 11.16], "S108": [5.34, 7.11, 10.46]}}, {"charge": "0", "unpaired_electrons": 0, "lowest_of_the_charges_tried_at_fermi_levels": "above 1.49 eV", "formation_energy_in_r2scan_ev": 3.09, "bonds_of_the_added_S": "Si at 2.12, Si at 2.13 Å", "unpaired_electrons_tried_in_either_method": [0], "starts": {"HSE06": 1, "r²SCAN": 9}, "largest_force_ev_per_angstrom": 0.027, "relaxed_positions_of_atoms_that_moved_over_0.15_angstrom": {"O3": [4.72, 6.76, 7.55], "O10": [6.87, 5.01, 1.24], "O26": [7.13, 10.82, 9.48], "O31": [8.4, 7.02, 0.86], "O40": [5.81, 4.56, 8.47], "Si80": [4.84, 5.81, 8.86], "Si102": [7.37, 6.04, 0.12], "Si104": [8.9, 8.52, 1.12], "S108": [5.59, 6.87, 10.52]}}, {"charge": "−1", "unpaired_electrons": 1, "carriers": "on or beside the defect", "formation_energy_in_r2scan_ev": 9.85, "correction_included_in_hse06_ev": 0.34, "bonds_of_the_added_S": "Si at 2.04, Si at 2.49 Å", "atoms_with_most_spin": [{"atom": "Si102", "spin": 0.51, "from_the_added_atom_angstrom": 2.5, "bonds": "O at 1.67, O at 1.68, O at 1.71, S at 2.49 Å"}, {"atom": "S108", "spin": 0.23}, {"atom": "O10", "spin": 0.11, "from_the_added_atom_angstrom": 4.1, "bonds": "Si at 1.59, Si at 1.71 Å"}], "other_minima": [{"uncorrected_energy_over_this_in_hse06_ev": -0.34, "unpaired_electrons": 1, "carriers": "some trapped elsewhere in the film"}], "unpaired_electrons_tried_in_either_method": [1], "starts": {"HSE06": 2, "r²SCAN": 12}, "largest_force_ev_per_angstrom": 0.035, "relaxed_positions_of_atoms_that_moved_over_0.15_angstrom": {"O3": [4.71, 6.65, 7.31], "O10": [7.2, 4.65, 1.38], "O15": [8.51, 9.42, -0.05], "O21": [7.71, 4.64, 10.3], "O26": [7.12, 10.8, 9.55], "O28": [11.18, 3.51, 3.28], "O31": [8.33, 6.96, 0.93], "O46": [0.27, 5.51, 5.09], "O49": [2.48, 6.68, 5.95], "O52": [8.98, 4.83, 3.33], "O58": [8.36, 9.08, 2.56], "O61": [4.37, 8.43, 5.39], "O65": [10.48, 2.53, 6.78], "O66": [8.16, 3.18, 8.13], "O71": [6.55, 2.11, 1.79], "Si73": [1.05, 6.91, 5.25], "Si76": [8.85, 2.6, 6.78], "Si80": [4.94, 5.93, 8.77], "Si90": [6.01, 3.59, 1.41], "Si92": [8.63, 10.88, -0.7], "Si93": [7.43, 4.52, 8.73], "Si97": [3.66, 7.59, 6.58], "Si102": [7.19, 5.94, 0.26], "Si104": [8.87, 8.43, 1.18], "S108": [5.84, 7.21, 10.07]}}], "notes_on_the_results": {"warnings": ["HSE06 often shares a hole between two O in silica, as at five of our six sites of Al there, where spin resonance finds it on one."]}}